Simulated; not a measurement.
{"material": "amorphous SiO₂/largely crystalline HfO₂ with an oxide layer of 50% Ag and 50% Dy", "family": "dipole layers between amorphous silica and largely crystalline hafnia", "design": {"dopant": "Ag", "codopant": "Dy", "share": 50}, "added_cations_1e14_per_cm2": {"Ag": 3.63, "Dy": 3.63}, "method": "Learned potentials made this structure. NEP89 quenched the two films, and PET-MAD relaxed them, and then, with every mass set to 25 u, melted the middle of the stack at 5000 K, held it at 3200 K for 4.5 ps, cooled it to 1400 K in 9 ps and then to 100 K, and relaxed it. r²SCAN in our DFT code at 500 eV (PAW, Γ point, dipole correction) then relaxed it for up to 12 steps, towards 0.12 eV/Å. Atoms tagged 0 stayed where the potentials put them, and those tagged 2 moved as one body. The undoped stacks' and crystalline oxides' values were calculated beforehand in our DFT code, with the same PAW files. A threshold shift is the vacuum step of a blank, which is the same stack with a layer of HfO₂, less this stack's. The learned potential is poor for open 4f shells, so it melted Y in place of Dy, and only the DFT relaxation tells the two apart. There Dy is trivalent, with its 4f electrons held in the core, so their levels are left out of the gap.", "check_against_measurements": "This method missed its check: for six elements, differences between mean shifts were 0.32 V off, where 0.25 was allowed and predicting no change gives 0.44. That supports a large change's direction, and not its size. The other quantities are unchecked. No measured shift was compared for Ag. Measured with Dy alone, in other stacks: about −0.25 V from a 1 nm cap, of which an unknown share reached the interface (Van Elshocht et al., Journal of Vacuum Science and Technology B 27, 209, 2009).", "limits": "There is no silicon channel, gate metal or fixed charge, and the layer was put at the interface by hand. The potentials have no explicit long-range electrostatics. PET-MAD's energies favour large dipoles more than r²SCAN's do, so it probably exaggerates differences between layers. The slab's free faces can set its gap. The melt's height is fixed by an assumed volume for each oxide, which the added thickness mostly repeats.", "note": "This is one small glass. Its step scatters from glass to glass by 0.6 to 1.2 V, depending on the layer, so only the mean of many is a prediction. A state's shares are as our DFT code divides it among the atoms, and another division would give other shares.", "caution": "Some of these results are doubtful; see the notes after them.", "zero_of_the_shifts": "The blank only adds HfO₂ to HfO₂, which should shift nothing, yet its vacuum step lies 0.26 ± 0.05 V from that of the stack with no layer, for an unknown cause. So the zero of these shifts is unsure by about that much, and those from the blank were mostly more negative than the measured ones.", "threshold_shift_of_all_cells_V": {"mean": -0.834, "standard_error": 0.084, "cells": 120, "mean_from_the_stack_with_no_layer": -0.566}, "r2SCAN": {"vacuum_step_hafnia_less_silica_eV": 0.405, "slab_gap_eV": 2.008, "highest_filled_state_shares": {"O": 0.36, "Si": 0.0, "Hf": 0.03, "Dy": 0.0, "Ag": 0.6}, "lowest_empty_state_shares": {"O": 0.43, "Si": 0.07, "Hf": 0.0, "Dy": 0.0, "Ag": 0.5}, "threshold_shift_V": -2.095, "largest_force_left_eV_per_angstrom": 0.136, "dopants": {"Ag": {"effective_coordination_number": 3.29, "oxygen_bond_angstrom": 2.321, "share_of_its_oxygens_on_Si": 0.57, "share_of_its_oxygens_on_Hf": 0.43}, "Dy": {"effective_coordination_number": 5.26, "oxygen_bond_angstrom": 2.25, "share_of_its_oxygens_on_Si": 0.32, "share_of_its_oxygens_on_Hf": 0.68}}, "Si_O_Si_bridges": 45, "oxygens_on_one_Si": 6, "O_O_bonds": 0}, "structure_from_the_learned_potentials": {"cell_angstrom": [10.5, 10.5, 29.0], "elements": "O O O O O O O O O Si O O Si Si O Si Si Si O O O O O O O Si O O O O O Si O O O O O O O O O O Si Si Si O Si O O O Si O O O Si Si O O Si Si Si O Si O Si Si O O Si O Si Si O Hf O O O O O O O Hf Hf O O O Hf Hf O Hf O O O Hf Hf O Hf O O O Hf O O O O O O Hf O O O O Hf O O Hf O Hf Hf O O O O Hf O Hf O O O O O Hf O Hf Hf O Hf Hf O Hf O Hf O O Dy O O O O O O Ag O Ag Dy Ag Dy Dy O Ag", "tags": "1001000100101011101011011101100011011110001100100000001011101111101100002221211212211121211222111111121212112122211111221221121112222212212221221111111111111111", "positions_angstrom": [[2.222, 2.356, 10.223], [7.977, 2.748, 6.923], [0.426, 9.484, 7.506], [2.938, 9.294, 12.604], [2.584, 2.646, 5.796], [4.185, 0.449, 6.257], [9.515, 9.741, 5.319], [1.578, 5.638, 9.926], [2.039, 4.202, 7.822], [7.746, 1.691, 8.119], [0.368, 9.862, 12.768], [6.371, 1.012, 7.662], [2.702, 0.946, 9.534], [0.568, 9.525, 5.879], [5.175, 4.771, 13.398], [5.155, 4.615, 9.573], [1.396, 5.541, 11.546], [9.56, 9.828, 8.293], [6.842, 9.82, 10.05], [1.297, 8.131, 5.382], [8.578, 6.158, 10.163], [4.254, 0.514, 9.753], [8.597, 4.931, 5.682], [8.449, 8.313, 11.738], [7.578, 2.161, 9.642], [2.336, 2.699, 11.824], [0.085, 3.268, 6.294], [5.212, 5.425, 10.986], [5.46, 9.812, 13.198], [8.351, 9.051, 7.538], [9.152, 0.88, 8.123], [5.559, 10.349, 6.915], [3.831, 3.115, 12.163], [1.305, 3.961, 12.019], [2.138, 6.81, 7.558], [1.835, 10.365, 10.416], [9.498, 9.551, 9.858], [9.086, 3.002, 11.611], [4.867, 7.27, 12.975], [9.245, 4.48, 8.266], [2.243, 1.184, 7.948], [7.773, 6.522, 7.633], [8.913, 6.728, 11.674], [4.496, 8.834, 12.431], [9.147, 3.828, 6.757], [1.614, 5.299, 5.499], [5.234, 3.115, 13.005], [8.038, 7.598, 5.296], [1.598, 0.23, 5.546], [6.657, 4.666, 8.893], [1.607, 3.85, 6.304], [4.051, 5.562, 8.816], [10.165, 6.702, 6.662], [6.602, 9.758, 5.775], [7.8, 2.119, 11.271], [1.216, 6.734, 6.222], [1.928, 1.353, 12.633], [2.818, 5.983, 12.214], [5.255, 9.705, 9.727], [2.69, 1.112, 6.379], [4.437, 5.814, 12.335], [0.047, 6.37, 11.902], [8.234, 9.671, 10.906], [4.687, 8.652, 10.801], [1.729, 10.259, 12.077], [8.066, 5.465, 8.813], [4.69, 3.126, 9.414], [8.193, 0.571, 11.742], [8.619, 6.443, 6.26], [5.19, 9.317, 8.147], [2.451, 5.576, 8.57], [8.099, 9.102, 5.926], [5.615, 3.902, 21.886], [4.146, 7.402, 23.274], [2.85, 2.155, 23.649], [8.223, 10.466, 15.027], [5.292, 9.152, 23.699], [9.696, 3.891, 17.852], [6.703, 8.451, 15.646], [8.145, 3.903, 21.696], [4.186, 2.111, 19.789], [6.732, 5.652, 22.177], [1.481, 2.155, 22.174], [5.25, 2.162, 14.242], [9.619, 5.748, 19.752], [1.831, 3.513, 17.909], [1.482, 9.154, 22.172], [0.394, 2.123, 18.196], [0.043, 2.152, 23.7], [3.122, 0.454, 19.483], [7.491, 10.297, 17.806], [2.851, 9.157, 23.646], [2.849, 5.658, 23.648], [4.145, 0.402, 23.276], [8.544, 4.1, 19.602], [4.114, 9.235, 19.804], [2.913, 3.758, 19.514], [8.172, 4.792, 15.273], [1.653, 2.087, 20.036], [2.161, 5.634, 20.032], [8.366, 9.034, 16.587], [2.895, 7.404, 21.689], [5.547, 5.693, 16.128], [5.29, 5.651, 23.699], [6.747, 2.049, 16.53], [8.1, 5.655, 23.653], [6.892, 1.976, 19.862], [5.659, 2.303, 18.277], [0.365, 3.904, 21.887], [9.528, 8.222, 18.262], [0.366, 7.404, 21.886], [0.044, 9.154, 23.699], [9.396, 7.403, 23.279], [1.896, 0.493, 17.838], [9.432, 2.283, 19.745], [5.868, 5.654, 17.969], [10.008, 1.954, 16.236], [0.77, 9.258, 17.908], [4.144, 3.901, 23.277], [8.146, 0.404, 21.695], [4.578, 7.009, 18.65], [8.102, 2.156, 23.654], [8.147, 7.402, 21.695], [8.382, 3.249, 16.422], [7.202, 3.992, 18.047], [6.733, 2.154, 22.179], [4.597, 4.084, 18.388], [7.232, 9.146, 20.075], [7.0, 5.658, 20.034], [2.895, 0.404, 21.69], [5.617, 0.404, 21.887], [9.398, 0.402, 23.278], [0.367, 0.404, 21.883], [1.481, 5.655, 22.173], [2.89, 7.516, 19.564], [5.292, 2.153, 23.704], [6.733, 9.153, 22.176], [8.319, 0.484, 19.6], [5.619, 7.403, 21.886], [9.395, 3.903, 23.281], [8.101, 9.156, 23.652], [8.363, 7.271, 19.611], [2.893, 3.904, 21.693], [0.043, 5.654, 23.702], [10.19, 0.417, 14.558], [4.767, 0.498, 17.864], [6.468, 2.717, 11.994], [8.045, 6.088, 12.827], [7.22, 7.31, 17.932], [1.582, 9.177, 19.969], [10.386, 9.346, 16.054], [10.473, 3.089, 9.845], [10.012, 0.221, 18.648], [8.851, 3.943, 13.475], [5.677, 9.002, 18.372], [0.71, 5.676, 17.83], [6.107, 0.346, 15.012], [6.658, 6.441, 14.546], [1.906, 7.62, 17.825], [4.801, 3.03, 7.261]]}, "structure_after_r2SCAN": {"cell_angstrom": [10.5, 10.5, 29.0], "elements": "O O O O O O O O O Si O O Si Si O Si Si Si O O O O O O O Si O O O O O Si O O O O O O O O O O Si Si Si O Si O O O Si O O O Si Si O O Si Si Si O Si O Si Si O O Si O Si Si O Hf O O O O O O O Hf Hf O O O Hf Hf O Hf O O O Hf Hf O Hf O O O Hf O O O O O O Hf O O O O Hf O O Hf O Hf Hf O O O O Hf O Hf O O O O O Hf O Hf Hf O Hf Hf O Hf O Hf O O Dy O O O O O O Ag O Ag Dy Ag Dy Dy O Ag", "tags": "1001000100101011101011011101100011011110001100100000001011101111101100002221211212211121211222111111121212112122211111221221121112222212212221221111111111111111", "positions_angstrom": [[2.236, 2.302, 10.223], [7.977, 2.748, 6.923], [0.426, 9.484, 7.506], [2.997, 9.23, 12.551], [2.584, 2.646, 5.796], [4.185, 0.449, 6.257], [9.515, 9.741, 5.319], [1.577, 5.599, 9.925], [2.039, 4.202, 7.822], [7.746, 1.691, 8.119], [0.393, 9.648, 12.584], [6.371, 1.012, 7.662], [2.738, 0.915, 9.52], [0.568, 9.525, 5.879], [5.154, 4.655, 13.381], [5.148, 4.589, 9.549], [1.394, 5.466, 11.545], [9.56, 9.828, 8.293], [6.87, 9.803, 10.045], [1.297, 8.131, 5.382], [8.591, 6.16, 10.148], [4.293, 0.5, 9.763], [8.597, 4.931, 5.682], [8.466, 8.282, 11.728], [7.556, 2.153, 9.635], [2.312, 2.599, 11.837], [0.085, 3.268, 6.294], [5.198, 5.334, 10.985], [5.551, 9.696, 13.155], [8.351, 9.051, 7.538], [9.152, 0.88, 8.123], [5.559, 10.349, 6.915], [3.812, 2.957, 12.207], [1.297, 3.88, 12.004], [2.138, 6.81, 7.558], [1.885, 10.28, 10.332], [9.511, 9.534, 9.85], [9.059, 3.03, 11.55], [4.871, 7.174, 12.951], [9.245, 4.48, 8.266], [2.243, 1.184, 7.948], [7.773, 6.522, 7.633], [8.924, 6.699, 11.67], [4.554, 8.75, 12.406], [9.147, 3.828, 6.757], [1.614, 5.299, 5.499], [5.225, 2.982, 13.044], [8.038, 7.598, 5.296], [1.598, 0.23, 5.546], [6.657, 4.666, 8.893], [1.607, 3.85, 6.304], [4.051, 5.562, 8.816], [10.165, 6.702, 6.662], [6.602, 9.758, 5.775], [7.791, 2.103, 11.265], [1.216, 6.734, 6.222], [1.857, 1.226, 12.575], [2.816, 5.888, 12.216], [5.282, 9.681, 9.733], [2.69, 1.112, 6.379], [4.431, 5.714, 12.339], [0.051, 6.306, 11.895], [8.259, 9.65, 10.914], [4.73, 8.583, 10.766], [1.761, 10.132, 11.983], [8.066, 5.465, 8.813], [4.672, 3.107, 9.33], [8.234, 0.565, 11.725], [8.619, 6.443, 6.26], [5.19, 9.317, 8.147], [2.451, 5.576, 8.57], [8.099, 9.102, 5.926], [5.841, 3.548, 21.703], [4.371, 7.049, 23.09], [3.075, 1.802, 23.465], [8.347, 10.04, 14.88], [5.518, 8.798, 23.516], [9.986, 3.642, 17.697], [6.655, 8.282, 15.7], [8.37, 3.55, 21.513], [4.402, 1.657, 19.434], [6.957, 5.298, 21.994], [1.707, 1.802, 21.99], [5.292, 2.018, 14.266], [9.856, 5.461, 19.623], [2.11, 3.137, 17.708], [1.708, 8.8, 21.988], [0.614, 1.806, 17.994], [0.269, 1.798, 23.517], [3.208, 0.09, 19.361], [7.799, 9.973, 17.642], [3.076, 8.803, 23.463], [3.074, 5.305, 23.464], [4.371, 0.049, 23.093], [8.804, 3.816, 19.442], [4.318, 8.965, 19.469], [3.166, 3.4, 19.307], [8.294, 4.741, 15.237], [1.858, 1.764, 19.867], [2.412, 5.278, 19.818], [8.548, 8.669, 16.423], [3.121, 7.05, 21.506], [5.593, 5.402, 16.03], [5.516, 5.298, 23.516], [7.13, 1.827, 16.294], [8.325, 5.302, 23.47], [7.096, 1.584, 19.652], [5.935, 1.951, 18.028], [0.591, 3.551, 21.704], [9.752, 7.931, 18.116], [0.592, 7.051, 21.703], [0.269, 8.8, 23.516], [9.622, 7.05, 23.096], [2.127, 0.146, 17.642], [9.633, 1.971, 19.516], [6.098, 5.316, 17.834], [10.219, 1.693, 16.056], [0.986, 8.916, 17.709], [4.37, 3.548, 23.094], [8.371, 0.05, 21.511], [4.868, 6.679, 18.564], [8.327, 1.802, 23.471], [8.372, 7.049, 21.512], [8.659, 3.094, 16.247], [7.461, 3.675, 17.889], [6.958, 1.801, 21.996], [4.874, 3.736, 18.258], [7.439, 8.792, 19.87], [7.233, 5.332, 19.853], [3.121, 0.051, 21.507], [5.843, 0.051, 21.704], [9.624, 0.049, 23.094], [0.592, 0.05, 21.7], [1.706, 5.302, 21.99], [3.135, 7.168, 19.371], [5.518, 1.799, 23.52], [6.959, 8.8, 21.993], [8.569, 0.147, 19.426], [5.845, 7.049, 21.702], [9.621, 3.55, 23.097], [8.326, 8.803, 23.468], [8.573, 6.957, 19.429], [3.118, 3.551, 21.509], [0.268, 5.301, 23.518], [10.28, 0.127, 14.454], [5.212, 0.196, 17.255], [6.445, 2.655, 11.982], [8.046, 6.037, 12.797], [7.496, 6.942, 17.689], [1.795, 8.817, 19.798], [10.574, 9.04, 15.884], [10.483, 3.014, 9.837], [10.303, -0.093, 18.521], [8.902, 3.926, 13.43], [5.909, 8.686, 18.052], [1.0, 5.374, 17.521], [6.2, 0.151, 15.074], [6.642, 6.322, 14.528], [2.177, 7.309, 17.62], [4.837, 3.043, 7.201]]}, "notes_on_the_results": {"known_limit": "Where our DFT code holds a lanthanide's 4f shell in the core, it uses pslibrary's PAW files with an added f projector. That projector was set by agreement with VASP, so a repeat in VASP isn't wholly independent. "}, "run_times": ["melt and quench of 2 cells with the learned potential PET-MAD, 64 runs (160 atoms): 2,062 to 4,887 s each on 4 vCPUs (AMD EPYC, Intel Xeon).", "r²SCAN relaxation in our DFT code, 120 runs (160 atoms): 135 to 909 s each on 16 vCPUs (AMD EPYC, Intel Xeon).", "HSE06 single point in our DFT code, 3 runs (160 atoms): 547 to 818 s each on 16 vCPUs (AMD EPYC)."]}